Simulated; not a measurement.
{"formula": "TiNbCr4", "space_group": "F-43m", "property": "optical response and colour of a metal", "method": {"name": "r²SCAN", "program": "dft", "known_error": "In our tests on 21 metals, its reflectance near 633 nm missed the measured one by 4 percentage points in the median, but by 19 to 28 in copper, TiN and AuAl₂, and in an earlier test by 38 in VN."}, "notes": ["The spectrum is that of independent particles, without local fields or spin–orbit coupling. The free electrons' damping isn't calculated, but taken as 0.1 eV. The transitions between bands are smeared by 0.1 eV, and their lifetimes, which would smooth peaks and dips, are left out.", "A reflectance is a flat surface's at normal incidence, and the colour is that of its mirror reflection in daylight. They and ε are means over polarisations. The film is free-standing and has that mean ε, and the sunlight is AM1.5G. The sphere is far smaller than the wavelength, and a value for a range is a mean over photon energy.", "The lowest plasmon is taken as the first energy at which ε₁ rises through zero with an ε₂ under 2, or under 5 if that zero is sharp. The strongest peak of energy loss can lie far higher. Over 8 eV ε₁ often grazes zero, so the plasmon can be many eV wide, and another zero could have counted. Its energy hasn't been tested against measurement.", "The remaining notes are on the crystal's structure and ground state.", "r²SCAN puts the magnetic metals Cr, Fe and Co too low in energy beside many of their compounds, so one that has been made can seem unstable, most of all where that element is among its competing phases."], "structure": {"cell": {"a": 6.868}, "sites": [["Ti", "4a", 0, 0, 0], ["Nb", "4c", 0.25, 0.25, 0.25], ["Cr", "16e", 0.6251, 0.6251, 0.6251]], "relaxed_in": "r²SCAN", "starting_structure": "a calculated one from the Alexandria database"}, "values": {"unscreened_plasma_energy_of_free_electrons_eV": 4.5, "lowest_plasmon_eV": 10.34, "interband_onset_eV": null, "reflectance_percent": {"450 nm": 62, "550 nm": 66, "633 nm": 68, "650 nm": 68}, "permittivity_at_633_nm": {"ε1": -0.56, "ε2": 54}, "interband_ε2": {"0.5 eV": 18, "0.75 eV": 25, "1 eV": 32, "1.25 eV": 39, "1.5 eV": 42, "2 eV": 51, "3 eV": 23, "5 eV": 9.5}, "plasmonic_quality_−ε1/ε2_at_633_nm": 0.01, "colour_CIELAB": {"L*": 85, "a*": -1, "b*": 4, "C*": 4}, "sunlight_absorbed_by_an_opaque_piece_percent": 37, "daylight_through_a_10_nm_film_percent": 9, "absorption_of_a_small_sphere_in_water_um2_per_um3": {"400 to 700 nm": 8.3, "700 to 1350 nm": 2.2}, "mean_interband_ε2_from_800_to_2500_nm": 33}, "ground_state": {"method": "r²SCAN", "program": "dft", "energy_above_hull_meV_per_atom": 92, "magnetic_order": "none"}, "notes_on_the_results": {"notes": ["The mean ε₁ first rises through zero at 0.60 eV, but with an ε₂ of 31 that is too damped to count as a plasmon. The lowest zero that is sharp, or has little loss, is the plasmon at 10.34 eV.", "Up to 8 eV, the mean ε₂ of the transitions between bands has a local peak of 59 at 1.8 eV. It is already over 1 at 0.3 eV, the lowest energy that is looked at, so no onset is given. A clear window, in which it stays under 1 just above the plasmon, is looked for only where the plasmon lies under 5 eV.", "The absorption of a small sphere of it in water has no strong, clear peak between 0.5 and 5 eV, but rises to 32 μm² per μm³ by 5 eV. The sphere's plasmon needs ε₁ near −3.5 and a small ε₂."]}, "run_times": {"this_property": ["r²SCAN single point with independent-particle optics (6 atoms, 9×9×9 k-mesh, 98 bands, k·p interpolation between the k-points): 56 s on 4 vCPUs (Intel Xeon)."]}}